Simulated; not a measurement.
{"formula": "YBiO3", "space_group": "Pnma", "property": "Raman spectrum", "method": {"name": "harmonic modes at Γ, from force constants, Born charges and Raman tensors by perturbation theory in r²SCAN, with Placzek's formula for a powder's areas at 532 nm and 300 K, off resonance", "program": "The DFT code, with our own scripts for the modes, their symmetries and their areas", "known_error": "In our tests on 40 insulators, half of 110 measured Raman lines were met within 1.4%, and nine in ten within 7%; the line of largest area was the one that is measured strongest in 8 of 10 crystals (whose spectra we took from memory), and no efficiency was set against a measured one."}, "notes": ["Strongest means of largest area. Widths aren't calculated, and a narrow line may stand taller.", "Only a few kinds of bond are examined in naming a mode's motion, so it may also stretch others.", "The vibrations are calculated without spin–orbit coupling, which can shift them with such heavy atoms.", "The remaining notes are on the crystal's structure and ground state.", "With spin–orbit coupling a gap in r²SCAN is usually too narrow, so it needn't be nearer the real one than the gap without."], "structure": {"cell": {"a": 6.233, "b": 8.395, "c": 5.755}, "sites": [["Y", "4a", 0, 0, 0], ["Bi", "4c", 0.0302, 0.25, 0.4875], ["O", "4c", 0.4486, 0.25, 0.6484], ["O", "8d", 0.1798, 0.567, 0.6638]], "relaxed_in": "r²SCAN", "starting_structure": "a calculated one from the Alexandria database"}, "values": {"lines_allowed_by_symmetry": 24, "strongest_line_cm-1": 470, "strongest_line_percent_of_area": 35, "strongest_line_efficiency_1e-9_per_cm_per_sr": 740, "total_efficiency_1e-9_per_cm_per_sr": 2100, "lines": [{"frequency_cm-1": 79, "symmetry": "B3g", "area_percent_of_strongest": "<1", "kinetic_energy_and_motion": "Bi 86%"}, {"frequency_cm-1": 90, "symmetry": "Ag", "area_percent_of_strongest": 47, "kinetic_energy_and_motion": "Bi 97%"}, {"frequency_cm-1": 94, "symmetry": "B1g", "area_percent_of_strongest": 13, "kinetic_energy_and_motion": "Bi 86%"}, {"frequency_cm-1": 99, "symmetry": "B2g", "area_percent_of_strongest": 13, "kinetic_energy_and_motion": "Bi 96%"}, {"frequency_cm-1": 108, "symmetry": "B2g", "area_percent_of_strongest": 1, "kinetic_energy_and_motion": "Bi 96%"}, {"frequency_cm-1": 118, "symmetry": "Ag", "area_percent_of_strongest": 14, "kinetic_energy_and_motion": "Bi 93%"}, {"frequency_cm-1": 216, "symmetry": "B1g", "area_percent_of_strongest": "<1", "kinetic_energy_and_motion": "O 91%"}, {"frequency_cm-1": 222, "symmetry": "Ag", "area_percent_of_strongest": 21, "kinetic_energy_and_motion": "O 99%"}, {"frequency_cm-1": 235, "symmetry": "B3g", "area_percent_of_strongest": "<1", "kinetic_energy_and_motion": "O 89%"}, {"frequency_cm-1": 265, "symmetry": "B2g", "area_percent_of_strongest": 12, "kinetic_energy_and_motion": "O 99%"}, {"frequency_cm-1": 270, "symmetry": "Ag", "area_percent_of_strongest": "<1", "kinetic_energy_and_motion": "O 97%"}, {"frequency_cm-1": 290, "symmetry": "B2g", "area_percent_of_strongest": "<1", "kinetic_energy_and_motion": "O 98%"}, {"frequency_cm-1": 367, "symmetry": "B1g", "area_percent_of_strongest": "<1", "kinetic_energy_and_motion": "O 98%; stretches Y–O"}, {"frequency_cm-1": 383, "symmetry": "Ag", "area_percent_of_strongest": 30, "kinetic_energy_and_motion": "O 100%; stretches Y–O"}, {"frequency_cm-1": 388, "symmetry": "B2g", "area_percent_of_strongest": 7, "kinetic_energy_and_motion": "O 97%; stretches Bi–O"}, {"frequency_cm-1": 401, "symmetry": "B3g", "area_percent_of_strongest": 1, "kinetic_energy_and_motion": "O 99%; stretches Y–O and Bi–O"}, {"frequency_cm-1": 418, "symmetry": "B1g", "area_percent_of_strongest": 2, "kinetic_energy_and_motion": "O 100%; stretches Y–O"}, {"frequency_cm-1": 427, "symmetry": "Ag", "area_percent_of_strongest": 7, "kinetic_energy_and_motion": "O 97%; stretches Bi–O"}, {"frequency_cm-1": 428, "symmetry": "B3g", "area_percent_of_strongest": 12, "kinetic_energy_and_motion": "O 99%; stretches Y–O"}, {"frequency_cm-1": 470, "symmetry": "Ag", "area_percent_of_strongest": 100, "kinetic_energy_and_motion": "O 98%; stretches Bi–O and Y–O"}, {"frequency_cm-1": 511, "symmetry": "B2g", "area_percent_of_strongest": 2, "kinetic_energy_and_motion": "O 98%; stretches Bi–O"}, {"frequency_cm-1": 542, "symmetry": "B2g", "area_percent_of_strongest": "<1", "kinetic_energy_and_motion": "O 100%; stretches Y–O"}, {"frequency_cm-1": 548, "symmetry": "B3g", "area_percent_of_strongest": "<1", "kinetic_energy_and_motion": "O 100%; stretches Y–O"}, {"frequency_cm-1": 552, "symmetry": "B1g", "area_percent_of_strongest": "<1", "kinetic_energy_and_motion": "O 97%; stretches Y–O"}], "optical_modes_by_where_symmetry_allows_them": {"Raman": "7Ag + 5B1g + 7B2g + 5B3g", "infrared": "9B1u + 7B2u + 9B3u", "neither Raman nor infrared": "8Au"}, "mean_electronic_permittivity": 5.1}, "ground_state": {"method": "r²SCAN", "program": "dft", "energy_above_hull_meV_per_atom": 53, "magnetic_order": "none"}, "notes_on_the_results": {"notes": ["In the vibration at 470 cm⁻¹, with the largest move of an atom taken as 0.1 Å, the first-order changes of length include +0.06 to +0.09 Å for Bi–O (2.16 to 2.20 Å long, and changing most at 2.20) and −0.09 to +0.03 Å for Y–O (2.28 to 2.31 Å long, and changing most at 2.28).", "For the three strongest lines, the sites with at least 15% of the kinetic energy are: O2 (86%) in the Ag line at 470 cm⁻¹; Bi (97%) in the Ag line at 90 cm⁻¹; O2 (99%) in the Ag line at 383 cm⁻¹. An element's sites are numbered in the structure's order.", "A separate calculation of its harmonic spectrum, by frozen waves, found no imaginary mode at its own wavevectors.", "The remaining notes are on the crystal's structure and ground state.", "Without spin–orbit coupling, a wide gap in r²SCAN of an oxide of Bi is typically within about 10% of the measured edge of absorption."]}, "run_times": {"this_property": ["r²SCAN DFPT Γ-point phonons, permittivity and Born charges with their ground state (20 atoms, 36 k-points, further k-points of its own for the field's response): 62 s on 16 vCPUs (AMD EPYC).", "r²SCAN DFPT Raman tensors and χ⁽²⁾ with their ground state (20 atoms, 18 k-points, 48-point k-mesh for the density and further k-points of its own for the field's response): 97 s on 16 vCPUs (Intel Xeon).", "Together these used 42 vCPU-minutes."]}}